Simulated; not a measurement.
{"formula": "ZrMo2O8", "space_group": "C2/m", "property": "core-level shift in X-ray photoemission", "of": {"line": "O 1s", "reference": "IrO₂, in space group 136"}, "method": {"name": "r²SCAN without spin–orbit coupling, with a core electron taken out of one atom in a supercell of 66 atoms, and the valence electrons relaxed (ΔSCF). Our own script subtracts the reference crystal's result", "program": "VASP 6.6.1, with our DFT code and pydefect 0.10.1 for a charged supercell's images", "known_error": "In our tests on 16 lines of oxides with a gap, 11 shifts were 0.4 to 1.5 eV above the measured ones, by 1.1 on average, and the others, which were Ti's and those of the narrow-gap Bi₂O₂Se, were up to 0.8 below them."}, "notes": ["The hole leaves the supercell charged. The screening part includes a correction of +0.49 eV for its periodic images, with the electrons' permittivity of 3.7 to 4.5 that our DFT code gives in r²SCAN.", "Counted from the valence band's top, as the known error's measurements of such crystals are too, a shift tells as much of that top as of the atom's charge. Counted from the Fermi level, as most spectra are, the line would lie higher by up to that top's real distance from the conduction band. The top is r²SCAN's, whose error differs between kinds of state, so a small shift between two crystals with unlike tops may be the functional's.", "The sites of O are numbered as the structure lists them, and a value without a site is the mean over its atoms.", "A positive shift is a higher binding energy than the reference's. The initial-state part is from the level's depth in the ground state, and the screening part is positive where the hole is screened less well than in the reference. Satellites, vibrations and surfaces are left out.", "The level's depth is from the crystal's own cell, and the screening part from two runs of the supercell with the same settings, with the hole and without. There the hole's atom is a species of its own, and the others may have softer PAW files.", "The reference was calculated at its measured structure.", "The remaining notes are on the crystal's structure and ground state.", "In a wide-gap oxide of Ti, V, Nb, Ta, Mo or W, the gap in r²SCAN+rVV10 is typically 0 to 15% below the measured edge of absorption, by our tests."], "caution": "The crystal's structure or ground state is in some doubt; see the notes after the results.", "structure": {"cell": {"a": 9.713, "b": 6.024, "c": 5.384, "beta": 94.35}, "sites": [["Zr", "2a", 0, 0, 0], ["Mo", "4i", 0.3452, 0, 0.3171], ["O", "4i", 0.1612, 0, 0.2839], ["O", "4i", 0.3882, 0, 0.6324], ["O", "8j", 0.107, 0.2446, 0.8243]], "relaxed_in": "r²SCAN+rVV10", "starting_structure": "a calculated one from the Materials Project"}, "values": {"binding_energy_from_the_valence_band_top_eV": 527.96, "binding_energy_shift_eV": -2.04, "initial_state_part_eV": -3.34, "screening_part_eV": 1.3, "binding_energy_from_the_valence_band_top_by_site_eV": {"O1": 528.07, "O2": 527.9, "O3": 527.94}, "binding_energy_shift_by_site_eV": {"O1": -1.93, "O2": -2.1, "O3": -2.06}, "initial_state_part_by_site_eV": {"O1": -3.24, "O2": -3.3, "O3": -3.4}, "screening_part_by_site_eV": {"O1": 1.31, "O2": 1.2, "O3": 1.34}, "counted_from": "the valence band's top", "reference_counted_from": "the Fermi level"}, "ground_state": {"method": "r²SCAN+rVV10", "program": "our DFT code", "energy_above_hull_meV_per_atom": 26, "magnetic_order": "none"}, "notes_on_the_results": {"notes": ["The remaining notes are on the crystal's structure and ground state.", "The crystal's relaxation moved far from the starting structure.", "The crystal lies 26 meV per atom above another structure of this formula, a measured one (COD 1540280) in space group C2/c."]}, "run_times": {"this_property": ["Our DFT code, r²SCAN DFPT permittivity and Born charges with their ground state (11 atoms, 72 k-points, 288-point k-mesh for the field's response in a reduced basis): 72 s on 16 vCPUs (AMD EPYC).", "pydefect, image-charge correction: 1 s on 4 vCPUs (Intel Xeon).", "Its runs, timed or not, include those on its reference."]}}